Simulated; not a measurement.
{"material": "amorphous SiO₂/largely crystalline HfO₂ with an oxide layer of 75% Yb and 25% Ba", "family": "dipole layers between amorphous silica and largely crystalline hafnia", "design": {"dopant": "Ba", "codopant": "Yb", "share": 75}, "added_cations_1e14_per_cm2": {"Ba": 1.81, "Yb": 5.44}, "method": "Learned potentials made this structure. NEP89 quenched the two films, and PET-MAD relaxed them, and then, with every mass set to 25 u, melted the middle of the stack at 5000 K, held it at 3200 K for 4.5 ps, cooled it to 1400 K in 9 ps and then to 100 K, and relaxed it. r²SCAN in VASP at 420 eV (PAW, Γ point, dipole correction) then relaxed it for up to 12 steps, towards 0.12 eV/Å. Atoms tagged 0 stayed where the potentials put them, and those tagged 2 moved as one body. A threshold shift is the vacuum step of a blank, which is the same stack with a layer of HfO₂, less this stack's. The learned potential is poor for open 4f shells, so it melted Lu in place of Yb, and only the DFT relaxation tells the two apart. There Yb is trivalent, with its 4f electrons held in the core, so their levels are left out of the gap. Our DFT code has no PAW file of Eu, Gd or Yb with 4f in the core, so VASP calculated these cells. The undoped ones are our DFT code's.", "check_against_measurements": "This method missed its check: for six elements, differences between mean shifts were 0.32 V off, where 0.25 was allowed and predicting no change gives 0.44. That supports a large change's direction, and not its size. The other quantities are unchecked. No measured shift was compared for Ba. No measured shift was compared for Yb.", "limits": "There is no silicon channel, gate metal or fixed charge, and the layer was put at the interface by hand. The potentials have no explicit long-range electrostatics. PET-MAD's energies favour large dipoles more than r²SCAN's do, so it probably exaggerates differences between layers. The slab's free faces can set its gap. The melt's height is fixed by an assumed volume for each oxide, which the added thickness mostly repeats.", "note": "This is one small glass. Its step scatters from glass to glass by 0.6 to 1.2 V, depending on the layer, so only the mean of many is a prediction. A state's shares are of its weight inside VASP's PAW spheres, and another division would give other shares.", "zero_of_the_shifts": "The blank only adds HfO₂ to HfO₂, which should shift nothing, yet its vacuum step lies 0.26 ± 0.05 V from that of the stack with no layer, for an unknown cause. So the zero of these shifts is unsure by about that much, and those from the blank were mostly more negative than the measured ones.", "threshold_shift_of_all_cells_V": {"mean": -0.688, "standard_error": 0.084, "cells": 128, "mean_from_the_stack_with_no_layer": -0.423}, "r2SCAN": {"vacuum_step_hafnia_less_silica_eV": -0.179, "slab_gap_eV": 3.868, "highest_filled_state_shares": {"Si": 0.0, "O": 0.93, "Hf": 0.06, "Yb": 0.01, "Ba": 0.0}, "lowest_empty_state_shares": {"Si": 0.13, "O": 0.31, "Hf": 0.03, "Yb": 0.52, "Ba": 0.01}, "threshold_shift_V": -1.069, "largest_force_left_eV_per_angstrom": 0.04, "dopants": {"Ba": {"effective_coordination_number": 5.08, "oxygen_bond_angstrom": 2.664, "share_of_its_oxygens_on_Si": 0.6, "share_of_its_oxygens_on_Hf": 0.3}, "Yb": {"effective_coordination_number": 5.32, "oxygen_bond_angstrom": 2.197, "share_of_its_oxygens_on_Si": 0.36, "share_of_its_oxygens_on_Hf": 0.6}}, "Si_O_Si_bridges": 43, "oxygens_on_one_Si": 10, "O_O_bonds": 0}, "structure_from_the_learned_potentials": {"cell_angstrom": [10.5, 10.5, 29.0], "elements": "Si O O O O O O Si O Si O O Si O Si Si O O O O O O O Si O Si Si Si O Si O O Si O Si O O O Si Si O O O O O O Si Si O O O O O O Si Si O O O O O Si Si O O O O Si O Si O Si Hf O O Hf O O Hf Hf Hf O O Hf O O Hf O O O O O O Hf Hf O O Hf O O O O O O O O Hf O O Hf O O Hf Hf O O Hf O O O O O O Hf O Hf O O O Hf O O O Hf Hf Hf Hf O O O O O Hf Hf Yb O Yb O O Yb O O Yb Yb O O Ba O O O O Yb Ba", "tags": "1110101010101110100110010101011000111110100101100001110011010011010000012111122211122211212122121112111211122212212212112221211112122121212122221111111111111111111", "positions_angstrom": [[8.845, 5.046, 11.459], [1.771, 10.348, 11.104], [6.065, 5.655, 14.235], [4.388, 4.452, 5.986], [2.675, 7.939, 11.875], [7.135, 4.186, 5.919], [2.453, 3.938, 10.936], [8.097, 5.47, 6.294], [5.159, 3.34, 11.095], [2.338, 1.19, 5.73], [6.647, 1.006, 9.702], [5.652, 2.505, 7.363], [5.622, 7.627, 9.561], [7.037, 6.814, 9.634], [0.729, 0.334, 15.014], [0.326, 8.301, 8.355], [8.093, 9.349, 11.185], [5.387, 7.601, 7.963], [7.51, 8.94, 6.897], [8.348, 4.305, 12.776], [3.82, 5.622, 12.842], [2.685, 3.723, 7.698], [7.8, 0.941, 7.487], [0.916, 3.443, 10.733], [9.202, 10.196, 5.341], [3.695, 2.84, 10.894], [0.176, 9.542, 5.673], [4.603, 4.856, 14.106], [9.549, 5.746, 5.593], [1.725, 1.084, 12.144], [8.689, 6.73, 11.676], [5.148, 8.707, 5.701], [6.307, 1.23, 8.135], [0.181, 9.492, 7.287], [1.557, 8.745, 11.012], [3.992, 5.036, 15.575], [9.487, 8.121, 9.291], [4.525, 6.817, 10.445], [7.313, 5.342, 8.986], [5.132, 10.328, 5.958], [1.913, 0.37, 16.11], [1.743, 5.409, 5.758], [5.978, 4.854, 8.2], [10.374, 4.655, 11.008], [0.517, 6.892, 7.565], [3.449, 1.989, 9.492], [4.049, 7.006, 12.008], [0.481, 6.482, 5.991], [0.49, 7.967, 5.205], [2.345, 2.781, 5.272], [3.814, 0.568, 5.412], [5.748, 9.12, 10.204], [1.561, 8.439, 9.414], [0.626, 2.234, 11.825], [2.765, 4.144, 6.128], [6.256, 7.944, 6.633], [7.853, 4.508, 10.267], [5.158, 7.883, 12.8], [8.501, 5.274, 7.869], [3.224, 1.734, 12.056], [6.557, 0.323, 5.295], [7.849, 10.387, 6.226], [6.727, 10.282, 10.812], [0.081, 8.435, 11.619], [1.267, 0.123, 5.1], [0.891, 2.706, 9.279], [5.297, 0.058, 7.583], [2.272, 2.344, 8.443], [1.971, 1.234, 7.314], [5.749, 4.013, 6.809], [7.004, 6.656, 6.014], [9.163, 8.145, 10.878], [9.943, 2.213, 23.464], [4.565, 0.287, 19.338], [6.983, 5.795, 18.385], [0.419, 5.698, 19.691], [7.564, 0.384, 16.549], [3.546, 3.962, 23.891], [2.103, 7.461, 22.369], [4.694, 5.71, 23.457], [3.075, 3.966, 18.566], [7.041, 3.981, 20.22], [1.848, 5.689, 18.163], [9.942, 5.712, 23.473], [5.943, 5.711, 21.872], [5.985, 0.46, 23.838], [0.455, 2.188, 19.735], [9.536, 5.545, 18.049], [8.794, 7.464, 23.9], [4.502, 3.864, 20.037], [8.797, 0.469, 23.899], [1.845, 2.286, 18.173], [8.795, 3.961, 23.894], [4.692, 9.208, 23.463], [0.598, 9.274, 19.69], [0.693, 9.206, 21.888], [6.936, 2.144, 18.358], [8.258, 3.982, 18.56], [9.944, 7.46, 19.901], [0.736, 3.964, 23.837], [7.067, 7.488, 20.28], [7.379, 2.119, 14.455], [7.216, 7.442, 15.998], [3.221, 9.209, 22.075], [4.614, 7.953, 16.986], [2.234, 9.209, 18.25], [3.113, 7.35, 18.399], [8.473, 2.214, 22.075], [0.737, 0.463, 23.837], [7.359, 7.463, 22.366], [9.82, 3.953, 20.002], [3.545, 7.461, 23.89], [9.944, 9.212, 23.475], [5.675, 5.702, 19.845], [8.472, 9.215, 22.088], [3.217, 5.711, 22.074], [8.4, 0.476, 18.556], [0.7, 2.212, 21.882], [4.372, 5.571, 18.216], [7.046, 0.431, 20.245], [0.691, 5.716, 21.886], [3.224, 2.21, 22.081], [5.986, 3.968, 23.838], [5.55, 2.108, 19.747], [3.546, 0.459, 23.894], [5.745, 9.18, 19.89], [1.822, 0.502, 20.176], [4.728, 0.267, 16.348], [9.823, 0.496, 20.038], [7.36, 0.464, 22.371], [1.912, 7.435, 20.158], [8.471, 5.714, 22.085], [5.985, 7.457, 23.834], [6.126, 9.215, 16.444], [7.356, 3.964, 22.366], [3.061, 0.623, 17.741], [4.692, 2.211, 23.47], [7.251, 4.028, 16.607], [5.946, 2.217, 21.887], [4.364, 2.459, 17.858], [0.736, 7.463, 23.847], [5.946, 9.207, 21.881], [2.108, 3.96, 22.365], [2.109, 0.46, 22.367], [8.451, 7.465, 18.422], [9.451, 2.24, 18.157], [6.15, 2.196, 16.28], [4.54, 7.553, 19.817], [10.221, 1.611, 14.998], [6.596, 2.841, 12.598], [4.975, 3.282, 13.899], [6.958, 9.188, 18.297], [7.007, 7.438, 13.768], [8.417, 0.294, 14.649], [1.852, 3.968, 20.198], [6.412, 0.606, 12.154], [4.31, 10.29, 13.66], [1.638, 0.438, 13.599], [6.683, 9.42, 14.465], [10.203, 9.605, 14.854], [9.636, 9.358, 18.175], [5.815, 5.83, 16.52], [9.412, 3.887, 15.235]]}, "structure_after_r2SCAN": {"cell_angstrom": [10.5, 10.5, 29.0], "elements": "Si O O O O O O Si O Si O O Si O Si Si O O O O O O O Si O Si Si Si O Si O O Si O Si O O O Si Si O O O O O O Si Si O O O O O O Si Si O O O O O Si Si O O O O Si O Si O Si Hf O O Hf O O Hf Hf Hf O O Hf O O Hf O O O O O O Hf Hf O O Hf O O O O O O O O Hf O O Hf O O Hf Hf O O Hf O O O O O O Hf O Hf O O O Hf O O O Hf Hf Hf Hf O O O O O Hf Hf Yb O Yb O O Yb O O Yb Yb O O Ba O O O O Yb Ba", "tags": "1110101010101110100110010101011000111110100101100001110011010011010000012111122211122211212122121112111211122212212212112221211112122121212122221111111111111111111", "positions_angstrom": [[8.863, 5.058, 11.442], [1.752, 10.391, 11.061], [6.054, 5.655, 14.193], [4.388, 4.452, 5.986], [2.673, 7.991, 11.861], [7.135, 4.186, 5.919], [2.474, 3.943, 10.916], [8.097, 5.47, 6.294], [5.192, 3.342, 11.049], [2.338, 1.19, 5.73], [6.657, 1.001, 9.692], [5.652, 2.505, 7.363], [5.613, 7.633, 9.565], [7.029, 6.813, 9.632], [0.773, 0.36, 15.01], [0.326, 8.301, 8.355], [8.086, 9.354, 11.177], [5.387, 7.601, 7.963], [7.51, 8.94, 6.897], [8.36, 4.335, 12.764], [3.78, 5.684, 12.85], [2.685, 3.723, 7.698], [7.8, 0.941, 7.487], [0.933, 3.454, 10.726], [9.202, 10.196, 5.341], [3.721, 2.846, 10.876], [0.176, 9.542, 5.673], [4.578, 4.879, 14.086], [9.549, 5.746, 5.593], [1.746, 1.102, 12.131], [8.717, 6.735, 11.634], [5.148, 8.707, 5.701], [6.307, 1.23, 8.135], [0.181, 9.492, 7.287], [1.557, 8.789, 10.998], [3.986, 5.052, 15.563], [9.48, 8.134, 9.276], [4.517, 6.836, 10.454], [7.311, 5.34, 8.99], [5.132, 10.328, 5.958], [1.974, 0.401, 16.091], [1.743, 5.409, 5.758], [5.978, 4.854, 8.2], [10.388, 4.666, 10.988], [0.517, 6.892, 7.565], [3.464, 1.991, 9.472], [4.035, 7.058, 12.015], [0.481, 6.482, 5.991], [0.49, 7.967, 5.205], [2.345, 2.781, 5.272], [3.814, 0.568, 5.412], [5.749, 9.128, 10.191], [1.559, 8.448, 9.404], [0.641, 2.254, 11.82], [2.765, 4.144, 6.128], [6.256, 7.944, 6.633], [7.868, 4.509, 10.26], [5.153, 7.93, 12.799], [8.501, 5.274, 7.869], [3.246, 1.744, 12.031], [6.557, 0.323, 5.295], [7.849, 10.387, 6.226], [6.72, 10.29, 10.814], [0.079, 8.473, 11.601], [1.267, 0.123, 5.1], [0.892, 2.711, 9.27], [5.297, 0.058, 7.583], [2.272, 2.344, 8.443], [1.971, 1.234, 7.314], [5.749, 4.013, 6.809], [7.004, 6.656, 6.014], [9.167, 8.166, 10.865], [9.95, 2.2, 23.425], [4.608, 0.273, 19.318], [7.011, 5.781, 18.364], [0.451, 5.677, 19.672], [7.61, 0.382, 16.542], [3.552, 3.948, 23.852], [2.109, 7.447, 22.33], [4.7, 5.697, 23.418], [3.12, 3.95, 18.568], [7.064, 3.972, 20.191], [1.9, 5.677, 18.182], [9.948, 5.699, 23.433], [5.95, 5.698, 21.833], [5.992, 0.446, 23.799], [0.479, 2.177, 19.713], [9.568, 5.528, 18.038], [8.8, 7.45, 23.86], [4.535, 3.848, 20.02], [8.803, 0.456, 23.86], [1.904, 2.264, 18.189], [8.801, 3.948, 23.855], [4.698, 9.194, 23.423], [0.631, 9.255, 19.665], [0.699, 9.192, 21.848], [6.99, 2.126, 18.364], [8.296, 3.964, 18.559], [9.988, 7.44, 19.874], [0.743, 3.95, 23.798], [7.092, 7.481, 20.248], [7.365, 2.11, 14.442], [7.217, 7.418, 15.95], [3.227, 9.196, 22.036], [4.688, 7.94, 17.003], [2.274, 9.195, 18.225], [3.147, 7.34, 18.397], [8.479, 2.2, 22.036], [0.743, 0.449, 23.798], [7.365, 7.449, 22.326], [9.839, 3.941, 19.979], [3.551, 7.447, 23.85], [9.95, 9.198, 23.435], [5.704, 5.692, 19.82], [8.478, 9.201, 22.049], [3.224, 5.697, 22.034], [8.443, 0.46, 18.558], [0.706, 2.198, 21.842], [4.404, 5.559, 18.207], [7.072, 0.405, 20.221], [0.698, 5.702, 21.846], [3.23, 2.196, 22.041], [5.992, 3.954, 23.798], [5.584, 2.095, 19.735], [3.552, 0.445, 23.854], [5.778, 9.162, 19.865], [1.847, 0.48, 20.139], [4.786, 0.246, 16.371], [9.857, 0.484, 20.015], [7.366, 0.45, 22.332], [1.943, 7.433, 20.132], [8.477, 5.7, 22.045], [5.991, 7.444, 23.794], [6.172, 9.202, 16.443], [7.363, 3.95, 22.326], [3.094, 0.611, 17.755], [4.698, 2.197, 23.43], [7.278, 4.012, 16.598], [5.952, 2.204, 21.848], [4.413, 2.449, 17.848], [0.742, 7.449, 23.808], [5.952, 9.193, 21.841], [2.114, 3.947, 22.325], [2.115, 0.446, 22.327], [8.485, 7.444, 18.423], [9.49, 2.224, 18.151], [6.2, 2.161, 16.332], [4.576, 7.545, 19.79], [10.259, 1.636, 14.968], [6.596, 2.872, 12.611], [4.926, 3.314, 13.82], [7.004, 9.178, 18.276], [6.993, 7.453, 13.762], [8.452, 0.306, 14.639], [1.867, 3.954, 20.173], [6.407, 0.627, 12.144], [4.336, 10.369, 13.728], [1.66, 0.445, 13.578], [6.712, 9.436, 14.461], [10.249, 9.626, 14.864], [9.674, 9.345, 18.17], [5.834, 5.813, 16.511], [9.413, 3.919, 15.203]]}, "run_times": ["melt and quench of 2 cells with the learned potential PET-MAD, 64 runs (163 atoms): 3,443 to 9,035 s each on 4 vCPUs (AMD EPYC, Intel Xeon).", "r²SCAN relaxation in VASP, 128 runs (163 atoms): 1,469 to 5,126 s each on 16 vCPUs (AMD EPYC, Intel Xeon).", "HSE06 single point in VASP, 4 runs (163 atoms): 1,320 to 2,649 s each on 16 vCPUs (AMD EPYC, Intel Xeon)."]}